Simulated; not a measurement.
{"formula": "ZnWO3F2", "space_group": "Cmcm", "property": "point defect", "of": {"defect": "W vacancy"}, "method": {"name": "r²SCAN supercell at one k-point, searched from several starting structures in PBEsol, corrected for its size, and set against HSE06's band edges", "program": "VASP 6.6.1, with our DFT code for the band edges and the permittivity, and pydefect 0.10.1 for the correction"}, "notes": ["Charges from +2 to −6 were calculated, in a supercell of 70 atoms whose images lie 9.6 Å apart. There, at one mean-value k-point, away from Γ, VASP relaxed 47 defect structures with PBEsol, and then, with r²SCAN, the best at each charge that the defect held. A relaxation stops, often at its first step in the second functional, once it is predicted to gain under 4 meV more in the first or 8 meV in the second, and that gain is counted. One that runs out of steps may have up to 50 meV left. The size correction (after Kumagai and Oba) uses a static permittivity of 9 to 62 by axis.", "The band edges are HSE06's, by our DFT code, 5.0 eV apart. Aligned by the mean electrostatic potential, HSE06's valence-band top lies 0.82 eV below r²SCAN's, and its conduction-band bottom 0.42 eV above r²SCAN's, whose gap is 3.81 eV with the supercell's settings. These values leave out spin–orbit coupling, which narrows the ground state's gap by 0.03 eV. Unless it is said below, a deep level stays put while those edges move, so its depth changes by that edge's shift.", "Only the nearest neighbours are listed, so longer bonds may be left out.", "The remaining notes are on the crystal's structure and ground state.", "In a wide-gap oxide of Ti, V, Nb, Ta, Mo or W, the gap in r²SCAN is typically 0 to 15% below the measured edge of absorption, by our tests."], "caution": "Some of these results are doubtful; see the notes after them.", "structure": {"cell": {"a": 3.655, "b": 10.042, "c": 9.627}, "sites": [["Zn", "4a", 0, 0, 0], ["W", "4c", 0, 0.2686, 0.25], ["O", "4c", 0, 0.8136, 0.25], ["O", "8f", 0, 0.157, 0.11], ["F", "8f", 0, 0.4296, 0.1095]], "relaxed_in": "r²SCAN", "starting_structure": "a calculated one from the Open Quantum Materials Database"}, "values": {"stable_charges": null, "transition_levels": null}, "ground_state": {"method": "r²SCAN", "program": "our DFT code", "energy_above_hull_meV_per_atom": 14, "magnetic_order": "none"}, "notes_on_the_results": {"notes": ["The defect's levels aren't settled, since at a charge of 0, −1, −2, −4 and −5 the whole cell rearranged. Started from the same rearrangement, the perfect supercell gains nothing that matters in PBEsol, so the rearrangement is the defect's own, and reaches too far for this cell.", "The study goes on without counting those runs of the defect, so none of the numbers below is settled. That leaves no calculated state at a charge of 0 and −1, though one there may be stable. It may lie far lower, so any formation energy below may be far too high, and any charge beyond those that were calculated is a guess. As the Fermi level rises through the gap, the defect's charge goes from 0 to −1, then −2, then −3, then −4. (0/−1) isn't settled: at a charge of 0, a state that holds its hole may be missing. (−1/−2) isn't settled: at a charge of −1, a state that holds its hole may be missing. (−2/−3) lies 2.24 eV above the valence-band top and 2.79 eV below the conduction-band bottom. (−3/−4) lies 4.85 eV above the valence-band top and 0.19 eV below the conduction-band bottom. It isn't known whether the defect can turn positive.", "At a charge of −4, one O atom nearby moves 1.1 Å, and then has 1 O at 1.46 Å, while one other O atom moves 1.1 Å. At a charge of −3, with one unpaired electron and 96% of the atoms' spin on two O, one O atom nearby moves 1.3 Å, and then has 1 O at 1.33 Å, while one other O atom moves 1.2 Å. At a charge of −2, one O atom nearby moves 2.1 Å, into the empty site, and then has 1 O at 1.27 Å.", "Formation energy, not settled: 7.13 eV with the Fermi level in mid-gap (12.14 eV or less at the valence-band top and −0.62 eV at the conduction-band bottom), under the conditions of growth that favour the defect most, with a chemical potential, counted from the element at 0 K, of −5.95 eV for W, in equilibrium with O₂ gas at 1000 K and 1 bar and solid WO₃ from the Materials Project. Under the conditions that favour it least, it costs 3.56 eV more. Where the energy is below zero, the defect would form until it had moved the Fermi level. These energies put the crystal 14 meV per atom above its competing phases of other formulas, which is within the functional's error, so it is taken as level with them, which narrows the chemical potentials' range or fixes them.", "At a charge of −2 the defect can capture an electron from the conduction-band bottom, which frees 2.79 eV. Its luminescence isn't settled, since its levels aren't, so these numbers are only for information. The atoms then rearrange, by 19.7 amu^½ Å in mass-weighted distance, and give 1.77 eV to phonons, so the emission peaks at 1.02 eV. Of that relaxation, 0.39 eV is the correction for the cell's size, mostly for the ions' polarisation beyond it. The motion and its forces are only those within the cell. An atom moves by 1.5 Å or more, so that distance is too long if a like site lies nearer. By the forces that set off that motion, the phonons' mean energy is 58 meV, and so the Huang–Rhys factor is 31. That makes the band 0.75 eV wide at half its height in the cold, and 0.84 eV at 300 K. The two states' parabolas cross 0.15 eV up, which is the classical barrier to capture without light. Any error in HSE06's gap passes into these energies.", "At a charge of +2, 0, −1, −2, −3, −4 and −5 at least one starting structure didn't settle, or rearranged the whole cell, and is left out. At a charge of −4 or above, the vacancy's holes can bond the anions around it in many ways. So further starting structures brought those anions together, or moved one towards the empty site. The most promising new structures, if any, were also relaxed in r²SCAN, and count where it finds them clearly lower. A still lower one isn't ruled out. That near the conduction-band bottom, and at so high a charge, (−3/−4) may not lie in the gap at all, given the error of the correction for the cell's size.", "These further numbers aren't settled. States at a charge of 0, −1 and −2 aren't counted, since the whole cell rearranged. If they are counted, then by r²SCAN's own states, at 0, −1, −2, −3, −4, −5 and −6, (0/−1) lies 1.54 eV above the valence-band top, (−1/−3) lies 2.19 eV below the conduction-band bottom, the metastable (−1/−2) lies 2.19 eV below the conduction-band bottom and the uncounted state at a charge of −2 misses being stable by 0.00 eV. The formation energy in mid-gap is then 6.47 eV, under the conditions of growth that favour the defect most.", "The remaining notes are on the crystal's structure and ground state.", "The crystal's relaxation began in space group P2_1/m with 14 atoms in the primitive cell, and ended within 0.03 Å of the higher symmetry of space group Cmcm."], "on_the_method": {"known_error": "This sort of defect wasn't checked systematically, but donors' levels deeper than 0.1 eV were 0.4 eV from measured ones on average, and anion vacancies' 0.6 eV; formation energies were 0.5 eV off for Schottky and Frenkel pairs, nearly all in halides, and a like calculation of neutral oxygen vacancies was 0.8 eV off."}}, "run_times": {"this_property": ["Our DFT code, r²SCAN single point, 2 runs (14 atoms): 8 s (60 k-points) and 16 s (234 k-points) on 4 vCPUs (AMD EPYC).", "Our DFT code, HSE06 single point with band energies (14 atoms, 30 k-points, bands at 7 k-points): 61 s on 16 vCPUs (AMD EPYC).", "Our DFT code, r²SCAN single point with band energies (14 atoms, 108 k-points, bands at 4 k-points): 12 s on 4 vCPUs (AMD EPYC).", "Our DFT code, r²SCAN DFPT Γ-point phonons, permittivity and Born charges with their ground state (14 atoms, 60 k-points, further k-points of its own for the field's response): 36 s on 16 vCPUs (AMD EPYC).", "pydefect, finite-size charge corrections, 48 runs: 2 to 5 s each on 4 vCPUs, summing to 2.2 min.", "Its runs, timed or not, include those on the perfect crystal, and any on an element, but not those behind its hull of competing phases."]}}